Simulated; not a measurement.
{"formula": "Sr2ZnTeO6", "space_group": "C2/m", "property": "surface energy and band edges", "of": {"face": "(2 0 -1)", "termination": "half a plane of Zn, with SrO2 at 1.09 Å beneath it as cut"}, "method": {"name": "r²SCAN on a slab", "program": "dft"}, "notes": ["The cut leaves half of one plane on each side, and a face that ends in a whole plane can have very different values.", "The cut breaks 18.3 Sr–O (2.65 to 3.14 Å) and 11.0 Zn–O (2.08 to 2.09 Å) bonds per nm², for the two new faces together.", "The slab is bare and stoichiometric. A learned potential (PET-OMat) chose its cut and starting positions, from which r²SCAN relaxed it, with its middle held.", "The values leave out spin–orbit coupling.", "The remaining notes are on the crystal's structure and ground state.", "The gap of an oxide of Zn, Cd, In or tetravalent Sn in r²SCAN is often half the real one."], "caution": "Some of these results are doubtful; see the notes after them.", "values": {"surface_energy_J_per_m2": null, "ionisation_energy_eV": null, "electron_affinity_eV": null}, "structure": {"cell": {"a": 9.711, "b": 5.612, "c": 5.671, "beta": 125.55}, "sites": [["Sr", "4i", 0.2501, 0, 0.7473], ["Zn", "2a", 0, 0, 0], ["Te", "2d", 0, 0.5, 0.5], ["O", "4i", 0.2598, 0, 0.2032], ["O", "8j", 0.03, 0.2588, 0.292]], "relaxed_in": "r²SCAN", "starting_structure": "a calculated one from the Open Quantum Materials Database", "slab": {"atoms": 60, "thickness_A": 13.8, "surface_cell": {"a": 5.62, "b": 9.73, "gamma": 90.1}}}, "ground_state": {"method": "r²SCAN", "program": "dft", "energy_above_hull_meV_per_atom": 6, "magnetic_order": "none"}, "notes_on_the_results": {"notes": ["More than 3.5 Å below the face, neighbouring atoms move 0.5 Å against each other as the slab relaxes, so it may no longer be a piece of this crystal. So its figures are unreliable, and none is given as a value."], "on_the_method": {"known_error": "None applies, since it gives no value."}}, "run_times": {"this_property": ["The learned potential PET-OMat, first guess at the structure, which DFT may not use (10 atoms): 9 s on 4 vCPUs (AMD EPYC).", "The learned potential PET-OMat, screening and relaxations of candidate slabs, 3 runs (at most 128 atoms): from 2.2 min (1 face) to 8.5 min (12 faces) on 16 vCPUs, summing to 13 min.", "r²SCAN relaxation in a fixed cell, 5 runs (6 k-points, cell with vacuum): from 27 s (60 atoms, 6 steps) to 51 s (60 atoms, 8 steps) on 16 vCPUs (AMD EPYC), summing to 3.4 min.", "r²SCAN single point, 9 runs: from 8 s (20 atoms, 72 k-points) to 62 s (100 atoms, 12 k-points, cell with vacuum) on 16 vCPUs (AMD EPYC), summing to 4.4 min.", "r²SCAN single point (20 atoms, 72 k-points): 22 s on 4 vCPUs (AMD EPYC).", "r²SCAN single point with band energies, 2 runs (100 atoms, 12 k-points, bands at 22 k-points, cell with vacuum): 1.9 to 2.0 min each on 16 vCPUs (AMD EPYC).", "r²SCAN single point with band energies, 2 runs (10 atoms, bands at 1 k-point): 8 s (4×4×4 k-mesh) and 8 s (60 k-points) on 4 vCPUs (AMD EPYC).", "HSE06 single point with band energies (10 atoms, 4×4×4 k-mesh, bands at 2 k-points): 11 s on 16 vCPUs (AMD EPYC).", "HSE06 single point, 2 runs (60 atoms, 6 k-points, cell with vacuum): 96 s to 1.8 min each on 16 vCPUs (AMD EPYC).", "Together these used 7.7 vCPU-hours.", "These runs were for 3 cuts of its faces together."]}}